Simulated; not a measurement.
{"formula": "Rb2LiCmBr6", "space_group": "Fm-3m", "property": "refractive index and optical absorption", "method": {"name": "r²SCAN+rVV10 by independent particles, moved to HSE06's gap, without excitons, local fields, phonons or spin–orbit coupling", "program": "dft", "known_error": "We have no test on magnets, and in our tests on 54 other crystals with direct gaps over 1.2 eV, it missed the refractive index measured below the gap by 3% on average."}, "notes": ["In a magnet one shift for all transitions is crude, and those within an ion's own shell, which colour many such crystals, are missing. If p, d or f levels of Cm form a band edge, spin–orbit coupling mixes them, which can brighten a weak or forbidden transition, though not one that parity forbids. r²SCAN+rVV10 misplaces the f levels of Cm, so the transitions from or to them are unreliable.", "Spin–orbit coupling, which is left out, narrows the band gap by an estimated 0.29 eV, and may move the onsets by as much.", "The onsets share the error of HSE06's gap. We have no test on such magnets, and in our tests on four magnetic dioxides of actinides HSE06 missed the measured gap by 0.3 eV on average.", "The remaining notes are on the crystal's structure and ground state.", "Nearly all the compounds of Cm from which the hull is built are copies of like elements' compounds, so a missing competing phase is likelier than usual.", "The gap of a halide in r²SCAN+rVV10 is typically 25 to 35% too narrow, by our tests.", "With spin–orbit coupling a gap in r²SCAN+rVV10 is usually too narrow, so it needn't be nearer the real one than the gap without.", "r²SCAN+rVV10 can choose the wrong magnetic order, or give one to a crystal that really has none."], "caution": "The crystal's structure or ground state is in some doubt; see the notes after the results.", "structure": {"cell": {"a": 10.965}, "sites": [["Rb", "8c", 0.25, 0.25, 0.25], ["Li", "4a", 0, 0, 0], ["Cm", "4b", 0.5, 0.5, 0.5], ["Br", "24e", 0.2431, 0, 0]], "relaxed_in": "r²SCAN+rVV10", "starting_structure": "a guess, made by putting other elements into another crystal's structure, with its cell estimated from like compounds, by learned potentials and a fit to DFT's volumes"}, "values": {"refractive_index_at_long_wavelengths": 1.74, "electronic_permittivity": 3.04, "refractive_index_at_589_nm": 1.77, "abbe_number": 38, "onset_of_direct_absorption_at_1_per_μm_eV": 5.47, "onset_above_band_gap_eV": 0.15, "onset_of_direct_absorption_at_10_per_μm_eV": 6.26, "direct_absorption_at_589_nm_per_μm": 0, "efficiency_of_an_ideal_solar_cell_0.5_μm_thick_by_direct_absorption_percent": 0.0}, "ground_state": {"method": "r²SCAN+rVV10", "program": "dft", "energy_above_hull_meV_per_atom": 37, "magnetic_order": "ferromagnetic", "kind_of_order_is_decided_in_this_method": false}, "notes_on_the_results": {"notes": ["Every transition is moved up by 1.63 eV, which makes the least direct gap 5.32 eV, as in HSE06. That is also its band gap.", "The transition across r²SCAN+rVV10's least direct gap, at Γ, is forbidden or nearly so: its Kane energy 2|p|²/m is under 0.01 eV. The first transition at that point whose mean Kane energy is 1 eV or more lies 0.88 eV higher.", "Up to 12 eV, the mean ε₂, smoothed by 0.1 eV, has peaks of 2.8 at 6.5 eV, 3.5 at 8.0 eV and 4.8 at 10.3 eV.", "The remaining notes are on the crystal's structure and ground state.", "The magnetic order is undecided, since the lowest states are too close to rank with confidence. The spins lie 7.8 Å or more apart and hardly couple, so they would be paramagnetic at all but the lowest temperatures."]}, "run_times": {"this_property": ["HSE06 single point with band energies (10 atoms, 16 k-points, bands at 3 k-points, spin-polarised): 36 s on 16 vCPUs (AMD EPYC).", "r²SCAN+rVV10 single point with independent-particle optics, 2 runs (10 atoms, 128 k-points, spin-polarised): 98 s (1 k-point for the optics, 40 empty bands) and 9.3 min (70 empty bands, k·p interpolation between the k-points) on 4 vCPUs (Intel Xeon).", "Together these used 53 vCPU-minutes."]}}